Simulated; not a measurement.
{"formula": "KEuPS4", "space_group": "Pnma", "property": "band gap", "method": {"name": "HSE06, without phonons or spin–orbit coupling", "program": "our DFT code", "known_error": "In our tests on three rock-salt chalcogenides of divalent europium, HSE06's gap was 1 to 1.5 eV narrower than the measured one, and we have no test on its other compounds."}, "notes": ["The least direct gap is taken within one spin.", "With divalent europium this gap depends on the code: VASP's is usually about 0.3 eV narrower than our DFT code's.", "HSE06 with spin–orbit coupling isn't set up here for magnets.", "Coordinates of k are in the reciprocal axes of the conventional cell.", "The remaining notes are on the crystal's structure and ground state.", "r²SCAN can make the volume of a compound of divalent Eu 5% too small.", "r²SCAN puts europium's filled 4f states too high, so the real gap may be much wider than r²SCAN's.", "r²SCAN+rVV10 can choose the wrong magnetic order, or give one to a crystal that really has none."], "caution": "The crystal's structure or ground state is in some doubt; see the notes after the results.", "structure": {"cell": {"a": 16.644, "b": 6.581, "c": 6.42}, "sites": [["K", "4c", 0.2115, 0.25, 0.0181], ["Eu", "4c", 0.4782, 0.25, 0.205], ["P", "4c", 0.4022, 0.25, 0.719], ["S", "4c", 0.0232, 0.25, 0.8465], ["S", "4c", 0.3319, 0.25, 0.4606], ["S", "8d", 0.1212, 0.5012, 0.4002]], "relaxed_in": "r²SCAN+rVV10", "starting_structure": "a measured one from the Crystallography Open Database"}, "values": {"band_gap_eV": 2.21, "gap_type": "indirect, but nearly direct", "valence_top_at": "Γ", "conduction_bottom_at": "zone-boundary point k = (0, 0, 0.5)", "least_direct_gap_eV": 2.24, "least_direct_gap_at": "zone-boundary point k = (0, 0, 0.5)", "band_gap_with_spin_orbit_eV": null}, "ground_state": {"method": "r²SCAN+rVV10", "program": "our DFT code", "energy_above_hull_meV_per_atom": 0, "band_gap_eV": 0.46, "magnetic_order": "ferromagnetic", "kind_of_order_is_decided_in_this_method": false}, "notes_on_the_results": {"notes": ["Both edges belong to the majority spin.", "The remaining notes are on the crystal's structure and ground state.", "The magnetic order is undecided, since the lowest states are too close to rank with confidence."]}, "run_times": {"this_property": ["Our DFT code, HSE06 single point with band energies (28 atoms, 12 k-points, bands at 6 k-points, spin-polarised): 2.2 min on 32 vCPUs (AMD EPYC)."]}}